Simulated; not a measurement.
{"formula": "NiSbAsO6", "space_group": "P-31c", "property": "lattice thermal conductivity", "of": {"temperature_K": 300}, "method": {"name": "the phonons' Boltzmann equation with three-phonon, four-phonon and isotope scattering but none by spins, and wave-like tunnelling between branches, on forces from r²SCAN+U", "program": "The DFT code, phono3py 4.13 and FourPhonon 1.3, with our own scripts for the force constants", "known_error": "In our test of r²SCAN near 300 K on 44 crystals that are bonded in three dimensions, it lay typically 13% above single crystals' measured values and 50% above polycrystals', and one in ten was off by a factor of 2. None of those was a metal or a magnet, or held hydrogen."}, "notes": ["Sb and As are ordered here on sites with like surroundings, over which a real sample may mix them at random. The conductivity is the ordered model's. Scattering by disorder is left out, so the disordered alloy's may be several times lower, above all where it mixes unlike masses.", "The conductivity is a mean over directions, for the perfect lattice as it is at 0 K, whether or not that survives to this temperature.", "The force constants were fitted to the forces in 78 randomly displaced supercells, with Born charges found by perturbation theory with PBEsol+U, on the crystal as relaxed in that, with a U of 6.2 eV on Ni.", "The forces are those of the antiferromagnetic state that was calculated, at 0 K. Heat that the spins carry is left out, and so is their scattering of phonons. That scattering would lower the lattice's part, above all where the spins are disordered. In our test at 300 K, MnF₂, MnO and MnTe, and NiO and Fe₂O₃ with a U, came out at 0.7 to 1.4 times their measured conductivities, but Cr₂O₃ at 3.4 times.", "The strongest bonds set the cubic forces' share, which says little of a loosely held atom.", "The carriers' medians are weighted by the heat that each mode carries, and that of the free path needn't be the product of the other two. These medians follow whichever modes still carry the heat, so more scattering can raise them.", "Branches are counted from the lowest at each wavevector.", "The phonons' mesh has 405 wavevectors, and a listed mode's share of the heat is that of all its equivalent wavevectors together. The modes nearest Γ also stand for the longer waves that the mesh misses, so their shares, and those of the lowest frequencies, depend on the mesh.", "Tunnelling between branches is in the conductivity, and is left out of the shares of the heat and of the medians.", "The heat capacity and the diffusivity too are the vibrations' alone.", "Wavevectors q are in the reciprocal axes of the conventional cell.", "The values leave out spin–orbit coupling.", "The remaining notes are on the crystal's structure and ground state.", "In our tests on oxides of divalent Mn or Ni, the gap in r²SCAN with a U was mostly too narrow, by up to 1.8 eV.", "r²SCAN+U can choose the wrong magnetic order, or give one to a crystal that really has none."], "values": {"conductivity_W_per_m_K": 13, "conductivity_by_axis_W_per_m_K": {"a": 15, "b": 15, "c": 9.3}, "isotopically_pure_conductivity_W_per_m_K": 13, "conductivity_in_100_nm_grains_W_per_m_K": 7.6, "conductivity_by_axis_within_one_100_nm_grain_W_per_m_K": {"a": 8.8, "b": 8.8, "c": 5.3}, "frequency_below_which_heat_is_carried_in_100_nm_grains_cm-1": {"50%": 109, "90%": 284}, "percent_of_heat_by_the_lowest_three_branches_in_100_nm_grains": 47, "lattice_thermal_diffusivity_mm2_per_s": 4.7, "isochoric_heat_capacity_MJ_per_m3_K": 2.76, "heat_carriers": {"median_free_path_nm": 64, "median_speed_km_per_s": 3.6, "median_lifetime_ps": 14, "percent_of_heat_capacity_that_carries_half_the_heat": 0.9}, "frequency_below_which_heat_is_carried_cm-1": {"50%": 79, "90%": 219}, "percent_of_heat_by_frequency_cm-1": {"0 to 50": 21, "50 to 100": 40, "100 to 150": 22, "150 to 200": 4, "200 to 250": 5, "250 to 300": 3, "300 to 350": 2, "over 350": 4}, "percent_of_heat_by_branch": {"1": 14, "2": 27, "3": 20, "4": 6, "5": 13, "6": 2, "7 to 54": 17}, "modes_that_carry_the_most_heat": [{"branch": 3, "at": "q = (1/9, 0, 0)", "equivalent_wavevectors": 6, "frequency_cm-1": 65, "speed_km_per_s": 7.4, "lifetime_ps": 33, "percent_of_heat": 8.5}, {"branch": 2, "at": "q = (1/9, 0, 1/5)", "equivalent_wavevectors": 12, "frequency_cm-1": 42, "speed_km_per_s": 3.7, "lifetime_ps": 59, "percent_of_heat": 6.2}, {"branch": 2, "at": "q = (1/9, 0, 0)", "equivalent_wavevectors": 6, "frequency_cm-1": 34, "speed_km_per_s": 3.9, "lifetime_ps": 77, "percent_of_heat": 5.6}, {"branch": 3, "at": "q = (1/9, 0, 1/5)", "equivalent_wavevectors": 12, "frequency_cm-1": 73, "speed_km_per_s": 6.6, "lifetime_ps": 14, "percent_of_heat": 4.6}, {"branch": 3, "at": "q = (0, 0, 1/5)", "equivalent_wavevectors": 2, "frequency_cm-1": 42, "speed_km_per_s": 5.5, "lifetime_ps": 82, "percent_of_heat": 3.5}, {"branch": 1, "at": "q = (1/9, 0, 1/5)", "equivalent_wavevectors": 12, "frequency_cm-1": 42, "speed_km_per_s": 3.7, "lifetime_ps": 30, "percent_of_heat": 3.1}, {"branch": 2, "at": "q = (1/9, 0, 2/5)", "equivalent_wavevectors": 12, "frequency_cm-1": 64, "speed_km_per_s": 3.5, "lifetime_ps": 41, "percent_of_heat": 3.0}, {"branch": 5, "at": "q = (2/9, 0, 1/5)", "equivalent_wavevectors": 12, "frequency_cm-1": 130, "speed_km_per_s": 6.5, "lifetime_ps": 10, "percent_of_heat": 2.5}], "heat_capacity_weighted_anharmonic_linewidth_percent_of_frequency": 1.0, "cubic_forces_at_classical_thermal_displacements_percent_of_harmonic": 11, "four_phonon_percent_of_heat_carrying_phonons_scattering": 5, "tunnelling_percent_of_conductivity": 2}, "structure": {"cell": {"a": 4.982, "c": 8.853}, "sites": [["Ni", "2b", 0, 0, 0], ["Sb", "2c", "1/3", "2/3", 0.25], ["As", "2d", "2/3", "1/3", 0.25], ["O", "12i", 0.0215, 0.3665, 0.6335]], "relaxed_in": "r²SCAN+U (U = 2.4 eV on Ni)", "starting_structure": "a calculated one from the Alexandria database"}, "ground_state": {"method": "r²SCAN+U", "program": "dft", "energy_above_hull_meV_per_atom": 63, "magnetic_order": "antiferromagnetic"}, "notes_on_the_results": {"notes": ["The conductivity would be 5% higher without four-phonon scattering, and 1% higher in the relaxation-time approximation.", "Our own correction for the longest sound waves, which phono3py's mesh samples poorly, gives 14% of the conductivity.", "The grains' walls are taken to scatter every phonon. The conductivity in grains includes 0.27 W/(m K) of tunnelling, which was calculated again with the walls' scattering added to the modes' widths. The values by axis within one grain include tunnelling.", "By the fitted force constants, the lowest optical mode at Γ is 90 cm⁻¹, moving the atoms mostly perpendicular to c, with 46% of its kinetic energy on Sb, 28% on O and 26% on As; and the lowest mode of the waves that double the cell, at A, is 59 cm⁻¹, moving the atoms mostly perpendicular to c, with 38% of its kinetic energy on Sb, 27% on O, 23% on As and 12% on Ni. A mode can be low because its atoms are heavy, so these shares needn't show which atom is held most loosely.", "A separate calculation of its harmonic spectrum, by frozen waves, found no imaginary mode at its own wavevectors."]}, "run_times": {"this_property": ["Drawing of randomly displaced supercells: 3 s on 4 vCPUs (Intel Xeon).", "r²SCAN+U single point, 82 runs (spin-polarised): from 9 s (54 atoms, 6 k-points) to 91 s (90 atoms, 6 k-points) on 16 vCPUs, summing to 45 min.", "PBEsol+U single point (18 atoms, 75 k-points, spin-polarised): 8 s on 4 vCPUs (Intel Xeon).", "PBEsol+U single point (18 atoms, 320 k-points, spin-polarised): 18 s on 16 vCPUs (Intel Xeon).", "PBEsol+U relaxation (18 atoms, 75 k-points, spin-polarised, 6 steps): 10 s on 16 vCPUs (Intel Xeon).", "PBEsol+U single point with band energies, 2 runs (18 atoms, 320 k-points, spin-polarised): 14 s (bands at 10 k-points) and 20 s (bands at 71 k-points) on 16 vCPUs (Intel Xeon).", "PBEsol+U DFPT permittivity and Born charges with their ground state (18 atoms, 75 k-points, further k-points of its own for the field's response, spin-polarised): 2.4 min on 16 vCPUs (Intel Xeon).", "phono3py and FourPhonon, phonon Boltzmann transport with three-phonon scattering and randomly sampled four-phonon processes, after a fit of force constants to given forces (18 atoms, 405 three-phonon q-points): 4.4 min on 16 vCPUs (AMD EPYC).", "Together these used 14 vCPU-hours."]}}